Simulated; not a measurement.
{"formula": "Ba2Sr6RhIn", "space_group": "Fm-3m", "property": "Bader charges", "method": {"name": "r²SCAN, with Bader's analysis of the density", "program": "our DFT code", "known_error": "In our tests on over 100 crystals, our DFT code's and VASP's mean charges of an element differed by 0.01 e in the median, and by about 0.3 e at most, in perchlorates, where our DFT code's match a calculation with all the electrons."}, "notes": ["A Bader charge is not an oxidation state: in a salt it's usually smaller, and in an alloy it also counts how the atoms share the space.", "Our own script averages the atoms' charges, and gives any maximum of the density on a bond between two like atoms of a non-metal or metalloid to those atoms.", "The remaining notes are on the crystal's structure and ground state.", "r²SCAN can give a metal moments that are too large, or that the real one lacks, and can choose the wrong order."], "caution": "Some of these results are doubtful; see the notes after them.", "values": {"mean_charges_e": null}, "structure": {"cell": {"a": 12.661}, "sites": [["Ba", "8c", 0.25, 0.25, 0.25], ["Sr", "24e", 0.2341, 0, 0], ["Rh", "4a", 0, 0, 0], ["In", "4b", 0.5, 0.5, 0.5]], "relaxed_in": "r²SCAN", "starting_structure": "a calculated one from the Alexandria database"}, "ground_state": {"method": "r²SCAN", "program": "our DFT code", "energy_above_hull_meV_per_atom": 87, "magnetic_order": "ferromagnetic"}, "notes_on_the_results": {"notes": ["A run for this analysis departs from the ground state's: a moment differs by 0.33 μB. So one of the two isn't converged, or they are in different states. For that reason its figures, which follow, don't count as the crystal's values.", "Bader charges, in e, as each element's mean: Ba +0.30, Sr +0.96, Rh −3.75 and In −2.60.", "The atoms' regions have mean volumes, in Å³, of: Ba 64.1, Sr 34.6, Rh 86.0 and In 85.9."]}, "run_times": {"this_property": ["Our DFT code, r²SCAN single point with Bader charges, 2 runs (10 atoms, 6×6×6 k-mesh, spin-polarised): 2.0 min each on 4 vCPUs (Intel Xeon)."]}}